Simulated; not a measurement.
{"formula": "CrCoAl12", "space_group": "Amm2", "property": "magnetic ground state among collinear orders", "method": {"name": "r²SCAN", "program": "dft", "known_error": "On metals of V to Ni other than oxides and halides in our tests, it told rightly whether a magnet has a net moment or is an antiferromagnet in 82 of 96, made strong magnets' net moments 14% too large on average, and gave moments to 13 of 22 that have no magnetic order. Its competing phases and elements may have used any of our builds. Put on one zero, their energies agreed within 0.13 meV per atom in nine of ten, but about one magnetic run in fifty ended in another state."}, "notes": ["The moments are spins alone, and a site's is that within a sphere whose radius is about 0.4 of its atom's shortest bond.", "r²SCAN puts the magnetic metals Cr, Fe and Co too low in energy beside many of their compounds, so one that has been made can seem unstable, most of all where that element is among its competing phases.", "Plain r²SCAN's moments in the antiferromagnetic metals that we tested were about right where the measured ones are large, but 1 to 2 μB too high where those are about 2 μB or less. Plain r²SCAN also gives moments, small or large, to many metals that have no magnetic order."], "values": {"magnetic_order": "antiferromagnetic", "kind_of_order_is_decided_in_this_method": false, "net_moment_μB_per_formula_unit": 0.0, "site_moments_μB": {"Cr": [0.44, -0.44]}}, "structure": {"cell": {"a": 8.711, "b": 7.475, "c": 6.448}, "sites": [["Cr", "2a", 0, 0, 0], ["Co", "2b", 0.5, 0, 0.0729], ["Al", "4c", 0.1505, 0, 0.6779], ["Al", "4c", 0.3479, 0, 0.3863], ["Al", "4d", 0, 0.1828, 0.3268], ["Al", "4e", 0.5, 0.1831, 0.7435], ["Al", "8f", 0.253, 0.1759, 0.0301]], "relaxed_in": "r²SCAN", "starting_structure": "a calculated one, made by putting other elements into a structure from the Materials Project or the Crystallography Open Database and relaxing it with the learned potential PET-OMat"}, "ground_state": {"method": "r²SCAN", "program": "dft", "energy_above_hull_meV_per_atom": 44}, "notes_on_the_results": {"notes": ["The magnetic order is undecided, since the lowest states are too close to rank with confidence. The values are for one of them. Spins are opposed in half of the Cr–Cr pairs at 4.94 Å and in all at 6.45 Å. The spins form alternating (011) layers, 4.9 Å apart. DFT often gives a metal weak moments that the real one lacks, so this one's may not be real.", "This is the lowest state found from six collinear starts. With the two compared states relaxed and with the full k-points, this state lies 1.4 meV per Cr below the state without moments."]}}